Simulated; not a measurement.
{"formula": "Ba2RhCuGa6", "space_group": "R-3m", "property": "electric field gradients and quadrupole couplings", "method": {"name": "r²SCAN", "program": "dft", "known_error": "In our tests on 74 crystals, 83 quadrupole couplings of various elements lay typically 10% from the measured ones, and within 25% four times in five, though small ones can be far off."}, "notes": ["The gradients are for atoms at rest. Vzz is the tensor's principal value of largest size. A coupling is the size of eQVzz/h, for the isotope's tabulated quadrupole moment Q (Stone, IAEA, INDC(NDS)-0833, 2021)."], "caution": "Some of these results are doubtful; see the notes after them.", "structure": {"cell": {"a": 6.575, "c": 17.619}, "sites": [["Ba", "6c", 0, 0, 0.2051], ["Rh", "3a", 0, 0, 0], ["Cu", "3b", 0, 0, 0.5], ["Ga", "18h", 0.1331, 0.8669, 0.6152]], "relaxed_in": "r²SCAN", "starting_structure": "a calculated one from the Alexandria database"}, "values": {"sites": {"Ba": {"Vzz_1e21_V_per_m2": -10.5, "asymmetry": 0.0, "isotope": "137Ba", "quadrupole_coupling_size_MHz": 59.9, "highest_NQR_line_MHz": 30.0}, "Rh": {"Vzz_1e21_V_per_m2": 1.7, "asymmetry": 0.01}, "Cu": {"Vzz_1e21_V_per_m2": 1.59, "asymmetry": 0.0, "Vzz_axis": "along c", "isotope": "63Cu", "quadrupole_coupling_size_MHz": 8.44, "highest_NQR_line_MHz": 4.22}, "Ga": {"Vzz_1e21_V_per_m2": -8.42, "asymmetry": 0.35, "isotope": "69Ga", "quadrupole_coupling_size_MHz": 34.8, "highest_NQR_line_MHz": 17.7}}}, "ground_state": {"method": "r²SCAN", "program": "dft", "energy_above_hull_meV_per_atom": 66, "magnetic_order": "none"}, "notes_on_the_results": {"notes": ["By Löwdin's projections, Cu's d orbitals hold 9.68 electrons, and dxy + dx²−y² − (dxz + dyz)/2 − dz² is +0.04, with z along the axis of Vzz. These counts move charge from anions to cations, so they compare only between sites with like neighbours, and to about 0.03 electron. A positive imbalance makes Vzz more positive, but uneven p orbitals, which aren't counted, often outweigh it.", "At Ba, Rh and Ga, a coarser mesh of k-points may change the gradient by up to a quarter, or by 0.04 × 10²¹ V/m² where it is small.", "The remaining notes are on the crystal's structure and ground state.", "The crystal's relaxation began in space group C2/m with 10 atoms in the primitive cell, and ended within 0.03 Å of the higher symmetry of space group R-3m."]}, "run_times": {"this_property": ["r²SCAN single point with electric field gradients, 2 runs (10 atoms): 33 s (864 k-points) and 59 s (2,000 k-points) on 16 vCPUs (AMD EPYC).", "r²SCAN single point (10 atoms, 400 k-points): 26 s on 16 vCPUs (AMD EPYC).", "Together these used 31 vCPU-minutes."]}}